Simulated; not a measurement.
{"formula": "Rb2SnBr6", "space_group": "Fm-3m", "property": "dielectric response", "method": {"name": "r²SCAN perturbation theory for the field, and r²SCAN+rVV10 finite displacements for the vibrations, at 0 K", "program": "dft", "known_error": "In our tests against measurements, in r²SCAN, electronic permittivities of main-group and closed-shell compounds were typically 4% too high (65 crystals), and static ones under 20 were 4% off (85, mostly measured at room temperature)."}, "notes": ["The indices and the reflectance, at normal incidence, hold well below the gap and above the vibrations, and the polarisability is by Clausius and Mossotti's relation.", "Tensors have x along a and y in the plane of a and b, and a Born tensor is that of the atom at its site's listed position, with a row for each direction of the field.", "The listed frequencies are harmonic, at Γ and transverse, with each degenerate set given once, and a negative one is imaginary. Stability away from Γ wasn't calculated.", "The values leave out spin–orbit coupling.", "The remaining notes are on the crystal's structure and ground state.", "The gap of a halide in r²SCAN+rVV10 is typically 25 to 35% too narrow, by our tests."], "caution": "Some of these results are doubtful; see the notes after them.", "values": {"static_permittivity": 6.84, "electronic_permittivity": 3.36, "ionic_permittivity": 3.48, "refractive_index": 1.83, "principal_refractive_indices": [1.832, 1.832, 1.832], "birefringence": 0.0, "reflectance_below_the_gap": 0.086, "electronic_polarisability_Å3_per_formula_unit": 31.2, "static_permittivity_tensor": [[6.84, 0, 0], [0, 6.84, 0], [0, 0, 6.84]], "electronic_permittivity_tensor": [[3.36, 0, 0], [0, 3.36, 0], [0, 0, 3.36]], "born_charges_e": [{"site": "Rb", "mean": 1.28}, {"site": "Sn", "mean": 3.54}, {"site": "Br", "mean": -1.02, "tensor": [[-1.61, 0, 0], [0, -0.72, 0], [0, 0, -0.72]]}], "infrared_active_frequencies_cm-1": [53, 114, 218], "permittivity_that_each_adds": [2.58, 0.33, 0.58], "other_optical_frequencies_cm-1": [-5, 50, 70, 105, 144, 191], "highest_polar_longitudinal_frequency_cm-1": 237}, "structure": {"cell": {"a": 10.588}, "sites": [["Rb", "8c", 0.25, 0.25, 0.25], ["Sn", "4a", 0, 0, 0], ["Br", "24e", 0.2468, 0, 0]], "relaxed_in": "r²SCAN+rVV10", "starting_structure": "a calculated one from the Materials Project"}, "ground_state": {"method": "r²SCAN+rVV10", "program": "dft", "energy_above_hull_meV_per_atom": 0, "magnetic_order": "none"}, "notes_on_the_results": {"notes": ["Of the 3.48 that the ions add to the mean permittivity, 2.58 comes from the vibration at 53 cm⁻¹ (kinetic energy 77% Rb and 17% Br), 0.58 from that at 218 cm⁻¹ (54% Sn and 46% Br) and 0.33 from that at 114 cm⁻¹ (75% Br and 24% Sn).", "The lowest optical vibration's kinetic energy is 100% Br, and the highest one's 54% Sn and 46% Br.", "The lowest frequency is too near zero to tell whether the crystal would distort, since for such a vibration a real one under 20 cm⁻¹ can't be told from an imaginary one.", "The structure's symmetry forbids piezoelectricity."]}, "run_times": {"this_property": ["r²SCAN+rVV10 finite-difference Γ-point phonons with their ground state (9 atoms, 4×4×4 k-mesh): 18 s on 16 vCPUs (AMD EPYC).", "r²SCAN DFPT permittivity and Born charges with their ground state (9 atoms, 4×4×4 k-mesh, further k-points of its own for the field's response): 22 s on 4 vCPUs (AMD EPYC).", "Together these used 6.3 vCPU-minutes."]}}